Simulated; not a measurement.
{"formula": "CoBr2", "space_group": "P-3m1", "property": "surface energy and band edges", "of": {"face": "(1 0 -1 1)", "termination": "half a plane of Co, with Br at 1.23 Å beneath it as cut"}, "method": {"name": "r²SCAN+U+rVV10 (U = 2.3 eV on Co) on a slab", "program": "dft", "known_error": "Magnets with a gap are untested, and on ten faces of other crystals ionisation energies were on average 0.8 eV too low in r²SCAN and 0.4 eV off in HSE06, and up to 1.7 and 1.1 too low. No slab in those tests had a U."}, "notes": ["The slab was started in the crystal's magnetic order, and no other was tried at the face.", "The band edges are the crystal's own, and leave out the face's states in the gap.", "Layers, chains or molecules can stay where the learned potential left them, with forces under the limit, so the outer atoms' moves are unsure.", "The moments are sizes, for each element's outermost atoms, however deep those lie. Each is within a sphere whose radius is about 0.4 of its atom's shortest bond, so a change in that bond at the face changes the value by that alone.", "The cut leaves half of one plane on each side, and a face that ends in a whole plane can have very different values.", "The cut breaks 11.6 Co–Br (2.60 Å) bonds per nm², for the two new faces together.", "The slab is bare and stoichiometric. A learned potential (PET-OMat) chose its cut and starting positions, from which r²SCAN+U+rVV10 relaxed it, with its middle held. A reconstruction may have been missed.", "The remaining notes are on the crystal's structure and ground state.", "In our tests on five chlorides and bromides, the gap in r²SCAN with a U was up to 1.5 eV too narrow.", "r²SCAN+U+rVV10 can choose the wrong magnetic order, or give one to a crystal that really has none."], "caution": "Some of these results are doubtful; see the notes after them.", "values": {"surface_energy_J_per_m2": 0.56, "ionisation_energy_eV": 7.53, "electron_affinity_eV": 4.87, "gap_at_face_eV": 2.24, "filled_surface_states_above_valence_top_eV": 0.41, "tensile_surface_stress_averaged_over_directions_N_per_m": -0.9, "outer_atoms_move_out_from_slab_middle_A": {"Co": -2.05}, "moment_within_spheres_of_topmost_atoms_μB": {"Co": 2.49}, "their_moment_within_spheres_in_the_crystal_μB": {"Co": 2.66}}, "structure": {"cell": {"a": 3.745, "c": 6.101}, "sites": [["Co", "1a", 0, 0, 0], ["Br", "2d", "1/3", "2/3", 0.2356]], "relaxed_in": "r²SCAN+U+rVV10 (U = 2.3 eV on Co)", "starting_structure": "a calculated one from the Materials Project", "slab": {"atoms": 72, "thickness_A": 17.2, "surface_cell": {"a": 7.49, "b": 13.82, "gamma": 90.0}}}, "ground_state": {"method": "r²SCAN+U+rVV10", "program": "dft", "energy_above_hull_meV_per_atom": 0, "magnetic_order": "antiferromagnetic"}, "notes_on_the_results": {"notes": ["Relaxing forms new Co–Br bonds of 2.54 Å in place of severed ones.", "It moves Co atoms by up to 2.1 Å, so the values are of a face that has rearranged, and may no longer end as it was cut.", "A calculation of the band edges in HSE06 failed.", "In the slab's middle, the orbitals that have a U started from the crystal's own filling. Near its faces they went on from a thinner slab's, which had started from that too. The free atoms were slightly shaken. Some or all of the outer Co ions ended in another filling than the crystal's. The outer ions' other fillings weren't searched, and one may lie lower.", "Another cut of this face gives 0.35 J/m²."]}, "run_times": {"this_property": ["The learned potential PET-OMat, first guess at the structure, which DFT may not use (6 atoms): 12 s on 4 vCPUs (AMD EPYC).", "The learned potential PET-OMat, screening and relaxations of candidate slabs, 3 runs (at most 96 atoms): from 32 s (1 face) to 2.4 min (12 faces) on 16 vCPUs (AMD EPYC), summing to 3.8 min.", "r²SCAN+U+rVV10 relaxation in a fixed cell, 12 runs (spin-polarised): from 11 s (6 atoms, 25 k-points, cell with vacuum, 4 steps) to 6.0 min (48 atoms, 6 k-points, cell with vacuum, 5 steps) on 16 vCPUs (AMD EPYC), summing to 18 min.", "r²SCAN+U+rVV10 single point, 5 runs (6 atoms, spin-polarised): from 7 s (72 k-points) to 18 s (36 k-points, cell with vacuum) on 4 vCPUs (AMD EPYC), summing to 62 s.", "r²SCAN+U+rVV10 single point, 11 runs (spin-polarised): from 7 s (12 atoms, 54 k-points) to 2.1 min (72 atoms, 6 k-points, cell with vacuum) on 16 vCPUs (AMD EPYC), summing to 7.5 min.", "r²SCAN+U+rVV10 single point with band energies, 4 runs (spin-polarised, cell with vacuum): from 26 s (12 atoms, 36 k-points, bands at 56 k-points) to 5.9 min (72 atoms, 6 k-points, bands at 17 k-points) on 16 vCPUs (AMD EPYC), summing to 12 min.", "r²SCAN+U+rVV10 single point with band energies (6 atoms, 72 k-points, bands at 1 k-point, spin-polarised): 8 s on 4 vCPUs (AMD EPYC).", "HSE06 single point with band energies (6 atoms, 72 k-points, bands at 1 k-point, spin-polarised): 12 s on 16 vCPUs (AMD EPYC).", "HSE06 single point, 3 runs (spin-polarised, cell with vacuum): from 2.2 min (6 atoms, 16 k-points) to 19 min (24 atoms, 4 k-points) on 16 vCPUs (AMD EPYC), summing to 40 min.", "HSE06 single point, with its SCF unconverged, 2 runs (48 atoms, 2 k-points, spin-polarised, cell with vacuum): 12 to 16 min each on 16 vCPUs (AMD EPYC).", "Together these used 29 vCPU-hours.", "These runs were for 4 cuts of its faces together."]}}